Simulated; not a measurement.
{"formula": "HfFe4Rh", "space_group": "F-43m", "property": "relaxed structure and formation energy", "method": {"name": "r²SCAN", "program": "dft", "known_error": "On magnetic metals in our tests, it missed measured formation enthalpies by 0.08 eV per atom and volumes by 2% on average. Its competing phases and elements may have used any of our builds. Put on one zero, their energies agreed within 0.13 meV per atom in nine of ten, but about one magnetic run in fifty ended in another state."}, "notes": ["A learned potential took the relaxation's first steps, and DFT finished it. No distortion of lower symmetry was looked for, except any that an order of spins or orbitals brings, so the crystal may be unstable against one.", "The values with spin–orbit coupling rest on a further run, with no atom moved and the spins started along c. All the others leave it out.", "The hull is built from a list of measured and predicted phases of these elements, in the same method. Most of those were relaxed by a learned potential and then loosely by DFT, which in a few left the potential's cell as it was.", "In our tests the cohesive energies of 22 transition metals missed by 0.4 eV per atom on average, and a compound carries its elements' errors in proportion.", "The states at the Fermi level are averaged over about 0.1 eV.", "The formation energy is relative to hcp Hf, ferromagnetic bcc Fe and fcc Rh.", "Our list of phases has no other structure of this formula, so none was compared.", "r²SCAN puts the magnetic metals Cr, Fe and Co too low in energy beside many of their compounds, so one that has been made can seem unstable, most of all where that element is among its competing phases. In our tests, the formation energies of CoSb, Co₂P, Zr₂Co, HfCo₂, FeGe, FeSi and Cr₃Si lay about 0.1 to 0.2 eV per atom above measured ones, but those of Pt's alloys with Cr or Fe (CrPt₃, FePt, FePt₃ and Fe₃Pt) lay about as far below.", "The magnetic orders were compared without spin–orbit coupling, which is strong on Rh, and can change which is lowest.", "r²SCAN can give a metal moments that are too large, or that the real one lacks, and can choose the wrong order."], "values": {"formation_energy_eV_per_atom": -0.216, "energy_above_hull_meV_per_atom": 99, "cohesive_energy_eV_per_atom": 5.29, "band_gap_eV": 0.0, "states_at_fermi_level_per_eV_per_atom": 0.69, "unenhanced_sommerfeld_coefficient_mJ_per_K2_per_mol_of_atoms": 1.63, "density_g_per_cm3": 10.33, "volume_Å3_per_atom": 13.53, "magnetic_order": "ferromagnetic", "kind_of_order_is_decided_in_this_method": true, "net_moment_μB_per_formula_unit": 10.55, "formation_energy_with_spin_orbit_eV_per_atom": -0.219, "band_gap_with_spin_orbit_eV": 0.0, "states_at_fermi_level_with_spin_orbit_per_eV_per_atom": 0.69, "dimensions_of_bonding": 3, "is_polar": false, "nearest_neighbours_Å": {"Fe–Fe": 2.42, "Fe–Rh": 2.85, "Hf–Fe": 2.85}, "neighbours": {"Hf": "12 Fe at 2.85 Å and 4 Rh at 2.98 Å", "Fe": "6 Fe (3 at 2.42 and 3 at 2.44 Å), 3 Rh at 2.85 Å and 3 Hf at 2.85 Å [icosahedron]", "Rh": "12 Fe at 2.85 Å and 4 Hf at 2.98 Å"}, "lowest_mixture_of_other_formulas": [{"formula": "Fe", "share_of_atoms": 0.667}, {"formula": "HfRh", "space_group": "Cmcm", "share_of_atoms": 0.333, "formation_energy_eV_per_atom": -0.946, "structure_is_by_analogy": true}], "energy_above_that_mixture_meV_per_atom": 99}, "structure": {"cell": {"a": 6.873}, "sites": [["Hf", "4a", 0, 0, 0], ["Fe", "16e", 0.6246, 0.6246, 0.6246], ["Rh", "4c", 0.25, 0.25, 0.25]], "relaxed_in": "r²SCAN", "before_relaxation": {"source": "a calculated one from the Alexandria database", "space_group": "F-43m", "cell": {"a": 6.855}, "sites": [["Hf", "4a", 0, 0, 0], ["Fe", "16e", 0.625, 0.625, 0.625], ["Rh", "4c", 0.25, 0.25, 0.25]]}}, "run_times": {"relaxation_and_ground_state": ["The learned potential PET-OMat, first guess at the structure, which DFT may not use (6 atoms): 9 s on 4 vCPUs (AMD EPYC).", "r²SCAN single point (6 atoms, 5×5×5 k-mesh, spin-polarised): 9 s on 4 vCPUs (AMD EPYC).", "r²SCAN relaxation (6 atoms, 8×8×8 k-mesh, spin-polarised, 5 steps): 29 s on 4 vCPUs (Intel Xeon).", "r²SCAN relaxation, 2 runs (12 atoms, 256 k-points, spin-polarised): 18 s (6 steps) and 63 s (7 steps) on 16 vCPUs (Intel Xeon).", "r²SCAN single point, 10 runs: from 5 s (6 atoms, 8×8×8 k-mesh, light settings) to 51 s (12 atoms, 256 k-points, spin-polarised, light settings) on 4 vCPUs, summing to 4.4 min.", "r²SCAN single point (12 atoms, 500 k-points, spin-polarised): 20 s on 16 vCPUs (Intel Xeon).", "r²SCAN single point with band energies (6 atoms, 10×10×10 k-mesh, bands at 108 k-points, spin-polarised): 43 s on 4 vCPUs (Intel Xeon).", "r²SCAN single point with density of states (6 atoms, 6×6×6 k-mesh, 12×12×12 k-mesh for the density of states, spin-polarised): 25 s on 4 vCPUs (Intel Xeon).", "r²SCAN+SOC single point with density of states (6 atoms, 6×6×6 k-mesh, 12×12×12 k-mesh for the density of states): 28 s on 16 vCPUs (Intel Xeon).", "Together these used 60 vCPU-minutes."]}}